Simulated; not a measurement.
{"formula": "NH4BePO4", "space_group": "Pna2_1", "property": "large polarons", "method": {"name": "r²SCAN, by Fröhlich's model and Feynman's solution of it, from the band masses, the Born charges and the vibrations at Γ", "program": "dft", "known_error": "In our tests on six simple semiconductors and halides, the electrons' coupling lay within 20% of the value that follows from measurements in five (listed by Devreese, arXiv:cond-mat/0004497) and was half of it in CuCl (whose measured phonon we took from memory), and holes, edges of d or f bands and compounds of Pb, Bi or Po weren't tested."}, "notes": ["Masses are in electron masses, at the polar phonons' energy from each band edge, and α is the Fröhlich coupling. The model leaves out short-range forces, which can trap a carrier whatever its α.", "The remaining notes are on the crystal's structure and ground state.", "The gap in r²SCAN is typically 20 to 30% too narrow, by our tests."], "caution": "Some of these results are doubtful; see the notes after them.", "structure": {"cell": {"a": 8.721, "b": 8.588, "c": 4.936}, "sites": [["N", "4a", 0.0039, 0.1946, 0], ["H", "4a", 0.0068, 0.2938, 0.1146], ["H", "4a", 0.01, 0.2251, 0.8001], ["H", "4a", 0.0976, 0.8627, 0.5436], ["H", "4a", 0.0993, 0.1295, 0.0539], ["Be", "4a", 0.1748, 0.4072, 0.4858], ["P", "4a", 0.1841, 0.5855, 0.9862], ["O", "4a", 0.0104, 0.6076, 0.9929], ["O", "4a", 0.2328, 0.455, 0.1833], ["O", "4a", 0.2357, 0.5383, 0.6986], ["O", "4a", 0.2385, 0.2373, 0.5673]], "relaxed_in": "r²SCAN", "starting_structure": "a calculated one from the Materials Project"}, "values": {"electron_frohlich_coupling": 2.64, "electron_polaron_binding_meV": 215, "electron_polaron_mass_m_e": 0.92, "hole_frohlich_coupling": 7.03, "hole_polaron_binding_meV": null, "hole_polaron_mass_m_e": null, "mean_longitudinal_polar_phonon_meV": 79}, "ground_state": {"method": "r²SCAN", "program": "dft", "energy_above_hull_meV_per_atom": 0, "magnetic_order": "none"}, "notes_on_the_results": {"notes": ["ε∞ is 2.47 and ε₀ is 6.62, and 1/ε∞ − 1/ε₀, as a mean over directions, is 0.253. The longitudinal polar modes that screen most lie between 28 and 151 meV. One mean stands for them only roughly.", "Electrons, at Γ: the conductivity mass is 0.54, and α uses ⟨√m⟩² = 0.54. Summed over the polar modes, α is 2.64, and with a mean phonon of 79 meV the length √(ħ/2mω) is 9.5 Å. The polaron is bound by 215 meV, and its mass is 0.92.", "Holes, at Γ: the conductivity mass is 3.4, and α uses ⟨√m⟩² = 3.9. Summed over the polar modes, α is 7.03, and with a mean phonon of 79 meV the length √(ħ/2mω) is 3.5 Å. The polaron is bound by 642 meV, and its mass is 140. With the band's anisotropy, the coupling is taken to add to the polaron's mass as α = 8.38 would in a round band. By direction and band, the masses run from about 2.2 to 13 or more, so one mass stands for them only roughly. The polaron's binding and mass count as no value, since so strongly coupled a carrier may well trap itself and hop, which a large polaron's model doesn't describe."]}, "run_times": {"this_property": ["r²SCAN DFPT Γ-point phonons, permittivity and Born charges with their ground state (44 atoms, 24 k-points, further k-points of its own for the field's response): 90 s on 16 vCPUs (AMD EPYC).", "r²SCAN single point with band energies (44 atoms, 24 k-points, bands at 56 k-points): 22 s on 16 vCPUs (AMD EPYC).", "Together these used 30 vCPU-minutes."]}}